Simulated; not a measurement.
{"formula": "CuHPO4", "space_group": "R-3", "property": "surface energy and band edges", "of": {"face": "(1 0 -1 1)", "termination": "Cu, with HO4 at 0.28 Å beneath it as cut"}, "method": {"name": "r²SCAN on a slab, with HSE06 for the band edges that are marked so", "program": "dft", "known_error": "Magnets with a gap are untested, and on ten faces of other crystals ionisation energies were on average 0.8 eV too low in r²SCAN and 0.4 eV off in HSE06, and up to 1.7 and 1.1 too low."}, "notes": ["The slab was started in the crystal's magnetic order, and no other was tried at the face.", "The band edges are the crystal's own, and leave out the face's states in the gap.", "The moments are sizes, for each element's outermost atoms, however deep those lie. Each is within a sphere whose radius is about 0.4 of its atom's shortest bond, so a change in that bond at the face changes the value by that alone.", "The cut breaks 7.3 Cu–O (1.92 to 1.97 Å) bonds per nm², for the two new faces together.", "The slab's atoms weren't shaken in DFT, so any distortion that orders the orbitals at the face may have been missed. In our tests with a U on six faces whose ions have a choice of orbitals, shaking lowered two surface energies, by 12 and 23%.", "The slab is bare and stoichiometric. A learned potential (PET-OMat) chose its cut and starting positions, from which r²SCAN relaxed it, with its middle held. A reconstruction may have been missed.", "The remaining notes are on the crystal's structure and ground state.", "r²SCAN can choose the wrong magnetic order, or give one to a crystal that really has none."], "caution": "Some of these results are doubtful; see the notes after them.", "values": {"surface_energy_J_per_m2": 0.52, "ionisation_energy_eV": 7.49, "electron_affinity_eV": 5.85, "ionisation_energy_hse06_eV": 8.76, "electron_affinity_hse06_eV": 4.58, "gap_at_face_eV": 1.35, "empty_surface_states_below_conduction_bottom_eV": 0.29, "tensile_surface_stress_averaged_over_directions_N_per_m": 0.2, "outer_atoms_move_out_from_slab_middle_A": {"Cu": -0.55}, "moment_within_spheres_of_topmost_atoms_μB": {"Cu": 0.64}, "their_moment_within_spheres_in_the_crystal_μB": {"Cu": 0.71}}, "structure": {"cell": {"a": 16.051, "c": 6.656}, "sites": [["Cu", "18f", 0.0111, 0.2625, 0.1769], ["H", "18f", 0.0239, 0.8574, 0.2943], ["P", "18f", 0.0655, 0.4997, 0.2494], ["O", "18f", 0.0091, 0.6057, 0.7205], ["O", "18f", 0.025, 0.5658, 0.3095], ["O", "18f", 0.0464, 0.1788, 0.7263], ["O", "18f", 0.085, 0.234, 0.3632]], "relaxed_in": "r²SCAN", "starting_structure": "a measured one from the Crystallography Open Database", "slab": {"atoms": 252, "thickness_A": 18.0, "surface_cell": {"a": 10.27, "b": 16.05, "gamma": 90.0}}}, "ground_state": {"method": "r²SCAN", "program": "dft", "energy_above_hull_meV_per_atom": 0, "magnetic_order": "antiferromagnetic"}, "notes_on_the_results": {"notes": ["Those differ slightly, which adds to the error of any difference between the runs, and can by itself fail a check.", "Relaxing moves Cu atoms by up to 1.0 Å, so the values are of a face that has rearranged, and may no longer end as it was cut.", "Another cut of this face gives 0.61 J/m².", "The remaining notes are on the crystal's structure and ground state.", "Without a U, the gap in r²SCAN of a compound with moments on an open d shell can be several times too narrow."]}, "run_times": {"this_property": ["The learned potential PET-OMat, first guess at the structure, which DFT may not use (84 atoms): 11 s on 4 vCPUs (Intel Xeon).", "The learned potential PET-OMat, screening and relaxations of candidate slabs, 6 runs: from 9 s (at most 96 atoms) to 18 min (at most 200 atoms, 4 faces) on 16 vCPUs, summing to 35 min.", "r²SCAN relaxation in a fixed cell, 10 runs (spin-polarised, cell with vacuum): from 2.6 min (168 atoms, 2 k-points, 9 steps) to 17 min (252 atoms, 6 k-points, 9 steps) on 16 vCPUs, summing to 82 min.", "r²SCAN single point, 24 runs (spin-polarised): from 19 s (84 atoms, 12 k-points) to 18 min (252 atoms, 9 k-points, cell with vacuum) on 16 vCPUs, summing to 85 min.", "r²SCAN single point (252 atoms, 30 k-points, spin-polarised, cell with vacuum): 29 min on 32 vCPUs (Intel Xeon).", "r²SCAN single point with band energies, 6 runs (spin-polarised): from 17 s (84 atoms, 2×2×2 k-mesh, bands at 1 k-point) to 17 min (252 atoms, 9 k-points, bands at 14 k-points, cell with vacuum) on 16 vCPUs, summing to 56 min.", "HSE06 single point with band energies (84 atoms, 4 k-points, bands at 2 k-points, spin-polarised): 2.0 min on 32 vCPUs (Intel Xeon).", "HSE06 single point, 4 runs (168 atoms, spin-polarised, cell with vacuum): from 12 min (2 k-points) to 51 min (4 k-points) on 16 vCPUs (Intel Xeon), summing to 1.8 h.", "HSE06 single point (168 atoms, 4 k-points, spin-polarised, cell with vacuum): 17 min on 32 vCPUs (Intel Xeon).", "r²SCAN relaxation in a fixed cell (168 atoms, 4 k-points, spin-polarised, cell with vacuum, 16 steps): 3.2 h on 16 vCPUs (Intel Xeon).", "Together these used 174 vCPU-hours.", "These runs were for 6 cuts of its faces together."]}}